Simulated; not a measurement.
{"formula": "As2Se3", "space_group": "P2_1/m", "property": "one free layer's structure and bands, and the energy to peel it off the crystal", "method": {"name": "r²SCAN+rVV10, with HSE06 for the gap that is marked so", "program": "dft", "known_error": "In our tests its exfoliation energies lay within the wide scatter of measurements for three crystals and 35% under the one measurement for a fourth, the gaps of 11 monolayers were on average a fifth narrower than tunnelling spectra give on a substrate (which itself narrows them), and the ionisation energies of three dichalcogenides were within 0.15 eV of the usual values on a substrate, so that with the narrow gaps their affinities came out 0.4 to 0.6 eV too large, while wide-gap BN's ionisation energy was 1.5 eV too small. Those tests were all without HSE06."}, "notes": ["X lies along the layer's a, and Y along its b.", "The layer's values leave out spin–orbit coupling.", "The shortest contact between the crystal's layers is Se–Se.", "The layer was relaxed with about 14 Å of vacuum between its images, keeping its symmetry, and wasn't tested for distortions or unstable vibrations. Its cell is converged to about 0.3% by its stress, with any steps made between relaxations in fixed cells.", "The space group and the ground state are the bulk crystal's, as are the sizes of the errors in the later notes, though their warnings about the method hold for the layer too."], "caution": "Some of these results are doubtful; see the notes after them.", "structure": {"free_layer": {"layer_group_in_its_standard_setting": "p2_1/m11", "cell": {"a": 6.502, "b": 15.166, "gamma": 90.0}, "columns": ["element", "x", "y", "height_Å"], "atoms": [["As", 0.3023, 0.75, -2.175], ["As", 0.8287, 0.6186, -1.983], ["As", 0.8287, 0.8814, -1.983], ["As", 0.3495, 0.25, -1.915], ["As", 0.35, 0.015, -1.748], ["As", 0.35, 0.485, -1.748], ["As", 0.8485, 0.1316, -1.732], ["As", 0.8485, 0.3684, -1.732], ["As", 0.1515, 0.6316, 1.732], ["As", 0.1515, 0.8684, 1.732], ["As", 0.65, 0.515, 1.748], ["As", 0.65, 0.985, 1.748], ["As", 0.6505, 0.75, 1.915], ["As", 0.1713, 0.1186, 1.983], ["As", 0.1713, 0.3814, 1.983], ["As", 0.6977, 0.25, 2.175], ["Se", 0.136, 0.6288, -3.414], ["Se", 0.136, 0.8712, -3.414], ["Se", 0.6307, 0.75, -3.379], ["Se", 0.1932, 0.1222, -3.317], ["Se", 0.1932, 0.3778, -3.317], ["Se", 0.6715, 0.5035, -3.309], ["Se", 0.6715, 0.9965, -3.309], ["Se", 0.6955, 0.25, -3.303], ["Se", 0.0124, 0.25, -0.253], ["Se", 0.5102, 0.1265, -0.23], ["Se", 0.5102, 0.3735, -0.23], ["Se", 0.0, 0.0, 0.0], ["Se", 0.0, 0.5, 0.0], ["Se", 0.4898, 0.6265, 0.23], ["Se", 0.4898, 0.8735, 0.23], ["Se", 0.9876, 0.75, 0.253], ["Se", 0.3045, 0.75, 3.303], ["Se", 0.3285, 0.0035, 3.309], ["Se", 0.3285, 0.4965, 3.309], ["Se", 0.8068, 0.6222, 3.317], ["Se", 0.8068, 0.8778, 3.317], ["Se", 0.3693, 0.25, 3.379], ["Se", 0.864, 0.1288, 3.414], ["Se", 0.864, 0.3712, 3.414]], "relaxed_in": "r²SCAN+rVV10"}, "bulk_crystal": {"cell": {"a": 6.52, "b": 15.192, "c": 9.899, "beta": 102.83}, "sites": [["As", "2e", 0.3797, 0.25, 0.2232], ["As", "2e", 0.5867, 0.25, 0.8049], ["As", "4f", 0.0931, 0.1317, 0.8226], ["As", "4f", 0.1026, 0.6186, 0.7974], ["As", "4f", 0.4092, 0.5146, 0.1784], ["Se", "2a", 0, 0, 0], ["Se", "2e", 0.192, 0.25, 0.6608], ["Se", "2e", 0.7517, 0.25, 0.3488], ["Se", "2e", 0.981, 0.25, 0.9773], ["Se", "4f", 0.2139, 0.5025, 0.6602], ["Se", "4f", 0.2576, 0.1275, 0.3503], ["Se", "4f", 0.3054, 0.6229, 0.3409], ["Se", "4f", 0.484, 0.1262, 0.9794]], "relaxed_in": "r²SCAN+rVV10", "starting_structure": "a guess, made by putting other elements into another crystal's structure, and relaxing or resizing it with learned potentials"}}, "values": {"exfoliation_energy_meV_per_Å2": 19.2, "exfoliation_energy_meV_per_atom": 48, "layer_band_gap_eV": 1.02, "layer_gap_is_direct": null, "layer_least_direct_gap_eV": 1.06, "layer_least_direct_gap_at": "Γ", "layer_band_gap_hse06_eV": 1.3, "layer_ionisation_energy_eV": 5.52, "layer_electron_affinity_eV": 4.5, "layer_magnetic_order": "none", "layer_thickness_between_outermost_nuclei_Å": 6.83, "layer_strain_when_freed_percent": {"least": -0.3, "greatest": -0.2}, "layer_spacing_in_the_crystal_Å": 9.65, "shortest_contact_between_layers_Å": 3.69}, "ground_state": {"method": "r²SCAN+rVV10", "program": "dft", "energy_above_hull_meV_per_atom": 29, "magnetic_order": "none"}, "notes_on_the_results": {"notes": ["The layer's gap comes out indirect, with its valence top at a point 0.9 of the way from Γ to Y and its conduction bottom at Γ, but by under 0.1 eV, too little for the method to settle.", "In HSE06, by the DFT code, at the same positions and without spin–orbit coupling, the layer's gap is 1.30 eV, direct or nearly so. The crystal's gap in HSE06 is 1.01 eV.", "The remaining notes are on the crystal's structure and ground state.", "The crystal lies 29 meV per atom above another structure of this formula, a measured one (COD 9011471) in space group P2_1/c.", "At its size, the gap in r²SCAN+rVV10 is typically 20 to 40% too narrow, by our tests, and can be under half the real one."]}, "run_times": {"this_property": ["r²SCAN+rVV10 single point, 11 runs (40 atoms): from 26 s (10 k-points, cell with vacuum) to 54 s (40 k-points) on 16 vCPUs (AMD EPYC), summing to 7.1 min.", "r²SCAN+rVV10 relaxation in a fixed cell, 4 runs (40 atoms, 10 k-points, cell with vacuum): from 51 s (5 steps) to 64 s (6 steps) on 16 vCPUs (AMD EPYC), summing to 3.8 min.", "r²SCAN+rVV10 single point with band energies, 3 runs (40 atoms, 8 k-points, cell with vacuum): from 44 s (bands at 12 k-points) to 2.0 min (bands at 40 k-points) on 16 vCPUs (AMD EPYC), summing to 4.7 min.", "HSE06 single point with band energies, 2 runs (40 atoms): 82 s (6 k-points, bands at 5 k-points) and 2.9 min (4 k-points, bands at 3 k-points, cell with vacuum) on 32 vCPUs (AMD EPYC).", "Together these used 6.4 vCPU-hours."]}}